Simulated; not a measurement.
{"formula": "Bi2MoSbO8", "space_group": "Cmmm", "property": "surface energy and band edges", "of": {"face": "(0 1 1)", "termination": "half a plane of Bi, with 2 O at 0.84 Å beneath it as cut"}, "method": {"name": "r²SCAN+U (U = 2.7 eV on Mo) on a slab", "program": "dft"}, "notes": ["The cut leaves half of one plane on each side, and a face that ends in a whole plane can have very different values.", "The cut breaks 8.6 Bi–O (2.36 to 2.39 Å), 2.9 Mo–O (2.10 Å) and 2.9 Sb–O (2.03 Å) bonds per nm², for the two new faces together.", "In the slab, the orbitals that have a U started from the crystal's own filling. The free atoms were slightly shaken. The outer ions' other fillings weren't searched, and one may lie lower.", "The slab is bare and stoichiometric. A learned potential (PET-OMat) chose its cut and starting positions, from which r²SCAN+U relaxed it, with its middle held.", "The values leave out spin–orbit coupling.", "The remaining notes are on the crystal's structure and ground state.", "The gap in r²SCAN+U may be too narrow, but a U on Mo or W can also open a gap in a crystal that is really a metal.", "r²SCAN+U can choose the wrong magnetic order, or give one to a crystal that really has none.", "A U can give moments to a compound with one d electron that really has none, as it does the metal SrVO₃, and VO₂, whose ions really pair."], "caution": "Some of these results are doubtful; see the notes after them.", "values": {"surface_energy_J_per_m2": null, "ionisation_energy_eV": null, "electron_affinity_eV": null}, "structure": {"cell": {"a": 7.128, "b": 7.236, "c": 6.557}, "sites": [["Bi", "4k", 0, 0, 0.2512], ["Mo", "2b", 0.5, 0, 0], ["Sb", "2c", 0.5, 0, 0.5], ["O", "4g", 0.2423, 0, 0], ["O", "4h", 0.2184, 0, 0.5], ["O", "8n", 0, 0.3266, 0.2569]], "relaxed_in": "r²SCAN+U (U = 2.7 eV on Mo)", "starting_structure": "a calculated one from the Alexandria database", "slab": {"atoms": 120, "thickness_A": 12.1, "surface_cell": {"a": 7.13, "b": 19.53, "gamma": 90.0}}}, "ground_state": {"method": "r²SCAN+U", "program": "dft", "energy_above_hull_meV_per_atom": 143, "magnetic_order": "antiferromagnetic"}, "notes_on_the_results": {"notes": ["The slab, or the cell that it's set against, may not have kept the crystal's state of spins and orbitals. So its figures are unreliable, and none is given as a value."], "on_the_method": {"known_error": "None applies, since it gives no value."}}, "run_times": {"this_property": ["The learned potential PET-OMat, first guess at the structure, which DFT may not use (24 atoms): 11 s on 4 vCPUs (Intel Xeon).", "The learned potential PET-OMat, screening and relaxations of candidate slabs, 4 runs: from 2.1 min (at most 96 atoms, 1 face) to 8.8 min (at most 96 atoms, 8 faces) on 16 vCPUs, summing to 19 min.", "r²SCAN+U relaxation in a fixed cell, 7 runs (spin-polarised): from 43 s (24 atoms, 36 k-points, 8 steps) to 12 min (120 atoms, 4 k-points, cell with vacuum, 14 steps) on 16 vCPUs, summing to 27 min.", "r²SCAN+U single point, 8 runs (spin-polarised): from 9 s (24 atoms, 60 k-points) to 5.6 min (120 atoms, 6 k-points, cell with vacuum) on 16 vCPUs, summing to 17 min.", "r²SCAN+U single point (24 atoms, 36 k-points, spin-polarised): 15 s on 4 vCPUs (AMD EPYC).", "r²SCAN+U single point (120 atoms, 42 k-points, spin-polarised, cell with vacuum): 22 min on 32 vCPUs (Intel Xeon).", "r²SCAN+U single point with band energies (120 atoms, 6 k-points, bands at 17 k-points, spin-polarised, cell with vacuum): 6.3 min on 16 vCPUs (AMD EPYC).", "r²SCAN+U single point with band energies (24 atoms, 3×3×3 k-mesh, bands at 1 k-point, spin-polarised): 30 s on 4 vCPUs (Intel Xeon).", "HSE06 single point with band energies, 2 runs (24 atoms, 3×3×3 k-mesh, bands at 4 k-points, spin-polarised): 33 to 41 s each on 16 vCPUs (AMD EPYC).", "PBEsol+U single point, 2 runs (24 atoms, 2×2×2 k-mesh, spin-polarised): 10 to 11 s each on 4 vCPUs (AMD EPYC).", "PBEsol+U search for the lowest filling of the orbitals (24 atoms, 2×2×2 k-mesh, spin-polarised, light settings): 10 s on 4 vCPUs (AMD EPYC).", "Together these used 30 vCPU-hours.", "These runs were for 4 cuts of its faces together."]}}